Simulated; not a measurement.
{"material": "amorphous SiO₂/largely crystalline HfO₂ with an oxide layer of 75% Ga and 25% Ba", "family": "dipole layers between amorphous silica and largely crystalline hafnia", "design": {"dopant": "Ga", "codopant": "Ba", "share": 25}, "added_cations_1e14_per_cm2": {"Ba": 1.81, "Ga": 5.44}, "method": "Learned potentials made this structure. NEP89 quenched the two films, and PET-MAD relaxed them, and then, with every mass set to 25 u, melted the middle of the stack at 5000 K, held it at 3200 K for 4.5 ps, cooled it to 1400 K in 9 ps and then to 100 K, and relaxed it. r²SCAN at 500 eV (PAW, Γ point, dipole correction) then relaxed it for up to 12 steps, towards 0.12 eV/Å. Atoms tagged 0 stayed where the potentials put them, and those tagged 2 moved as one body. The undoped stacks' and crystalline oxides' values were calculated beforehand in the DFT code, with the same PAW files. A threshold shift is the vacuum step of a blank, which is the same stack with a layer of HfO₂, less this stack's.", "check_against_measurements": "This method missed its check: for six elements, differences between mean shifts were 0.32 V off, where 0.25 was allowed and predicting no change gives 0.44. That supports a large change's direction, and not its size. The other quantities are unchecked. No measured shift was compared for Ba. No measured shift was compared for Ga.", "limits": "There is no silicon channel, gate metal or fixed charge, and the layer was put at the interface by hand. The potentials have no explicit long-range electrostatics. PET-MAD's energies favour large dipoles more than r²SCAN's do, so it probably exaggerates differences between layers. The slab's free faces can set its gap. The melt's height is fixed by an assumed volume for each oxide, which the added thickness mostly repeats.", "note": "This is one small glass. Its step scatters from glass to glass by 0.6 to 1.2 V, depending on the layer, so only the mean of many is a prediction. A state's shares are as the DFT code divides it among the atoms, and another division would give other shares.", "zero_of_the_shifts": "The blank only adds HfO₂ to HfO₂, which should shift nothing, yet its vacuum step lies 0.26 ± 0.05 V from that of the stack with no layer, for an unknown cause. So the zero of these shifts is unsure by about that much, and those from the blank were mostly more negative than the measured ones.", "threshold_shift_of_all_cells_V": {"mean": -0.39, "standard_error": 0.079, "cells": 128, "mean_from_the_stack_with_no_layer": -0.126}, "r2SCAN": {"vacuum_step_hafnia_less_silica_eV": -2.221, "slab_gap_eV": 2.838, "highest_filled_state_shares": {"O": 0.94, "Si": 0.04, "Hf": 0.0, "Ga": 0.0, "Ba": 0.02}, "lowest_empty_state_shares": {"O": 0.58, "Si": 0.02, "Hf": 0.18, "Ga": 0.21, "Ba": 0.01}, "threshold_shift_V": 1.337, "largest_force_left_eV_per_angstrom": 0.089, "dopants": {"Ba": {"effective_coordination_number": 4.3, "oxygen_bond_angstrom": 2.596, "share_of_its_oxygens_on_Si": 0.6, "share_of_its_oxygens_on_Hf": 0.5}, "Ga": {"effective_coordination_number": 3.85, "oxygen_bond_angstrom": 1.866, "share_of_its_oxygens_on_Si": 0.22, "share_of_its_oxygens_on_Hf": 0.78}}, "Si_O_Si_bridges": 42, "oxygens_on_one_Si": 12, "O_O_bonds": 0}, "structure_from_the_learned_potentials": {"cell_angstrom": [10.5, 10.5, 29.0], "elements": "O Si O O O O Si O O O Si O O Si O O Si Si Si O O Si O O O Si Si O Si O O O Si O O Si Si O O Si O Si O Si O O O O Si Si O O Si O O Si O O Si O O O O O O O Si O O O Si O O O Hf O O O O O Hf O O Hf O O Hf O O O Hf O O O Hf O O O Hf O Hf O O O O O O O O O O O Hf O O Hf Hf Hf O O Hf O O Hf Hf Hf Hf Hf Hf Hf O O O Hf Hf Hf O O O O O O Hf O O O O Ga Ga Ga Ga O Ba Ga O O O O Ba O Ga O O", "tags": "0100100010110011011101001011001101001001100010000001001000010111011011111122122211121122122121122121112221121222221121222221212221111111211112121111111111111111111", "positions_angstrom": [[7.891, 5.193, 6.46], [9.287, 2.954, 9.613], [6.822, 0.282, 8.19], [1.609, 0.13, 8.14], [1.556, 1.743, 10.544], [0.536, 1.276, 6.019], [8.693, 3.921, 7.124], [8.406, 7.182, 8.161], [3.265, 9.04, 12.42], [0.491, 7.145, 8.054], [9.029, 6.323, 11.712], [7.934, 2.109, 9.936], [2.058, 3.404, 5.51], [9.74, 7.282, 9.1], [9.864, 6.217, 10.314], [6.964, 8.57, 9.873], [4.563, 2.6, 8.399], [2.981, 7.879, 13.614], [3.136, 5.102, 11.894], [7.464, 6.248, 11.249], [5.439, 8.671, 7.893], [9.639, 9.173, 11.47], [3.94, 5.146, 5.372], [1.858, 6.798, 5.781], [3.128, 5.498, 10.311], [4.308, 0.776, 6.07], [6.383, 7.189, 10.544], [0.395, 9.843, 12.223], [6.03, 9.64, 9.044], [7.02, 7.79, 5.987], [5.337, 7.768, 11.67], [4.3, 7.83, 14.609], [7.302, 1.797, 8.456], [9.824, 8.737, 9.899], [4.41, 7.724, 5.626], [0.564, 7.515, 6.457], [6.1, 1.188, 15.272], [9.622, 7.086, 5.83], [4.414, 2.258, 5.321], [0.872, 2.884, 11.552], [8.358, 10.182, 11.672], [1.221, 1.483, 8.943], [6.127, 2.892, 8.496], [3.434, 6.524, 6.107], [4.442, 4.437, 12.505], [3.928, 3.719, 7.444], [5.436, 10.142, 5.713], [4.317, 1.161, 7.662], [8.194, 6.815, 6.581], [3.628, 3.622, 5.855], [8.135, 2.38, 7.172], [1.716, 8.225, 14.611], [0.884, 2.815, 6.439], [3.536, 6.479, 7.717], [10.09, 1.671, 8.979], [1.424, 10.497, 6.519], [8.848, 4.271, 8.685], [2.868, 0.084, 5.782], [5.616, 8.594, 6.276], [10.137, 3.588, 10.794], [0.703, 9.109, 6.2], [6.17, 10.163, 16.047], [1.941, 3.978, 12.045], [4.91, 10.017, 10.264], [10.112, 3.799, 6.351], [3.934, 2.531, 9.828], [3.855, 6.529, 9.291], [1.507, 2.741, 7.956], [5.472, 6.358, 9.491], [6.297, 0.769, 13.677], [4.168, 8.744, 11.079], [3.376, 7.986, 9.896], [2.507, 1.209, 14.008], [8.248, 0.637, 17.81], [10.159, 0.611, 22.149], [8.412, 9.995, 21.862], [1.198, 3.734, 18.909], [6.66, 9.673, 23.674], [8.41, 7.272, 21.67], [8.407, 2.022, 21.663], [9.094, 5.504, 14.881], [2.924, 3.752, 16.467], [1.407, 6.126, 17.759], [4.909, 8.526, 23.251], [9.287, 7.814, 12.318], [6.76, 0.712, 20.061], [1.408, 8.527, 23.255], [1.408, 4.749, 21.865], [4.976, 5.617, 18.026], [4.908, 9.996, 21.86], [8.408, 3.273, 23.249], [4.453, 8.353, 17.639], [8.41, 4.747, 21.863], [10.021, 8.448, 19.493], [4.768, 7.312, 19.377], [3.16, 1.98, 23.618], [3.164, 7.232, 23.627], [0.593, 1.465, 15.733], [6.659, 5.86, 22.154], [2.031, 1.257, 17.913], [9.213, 1.928, 16.329], [6.688, 3.157, 19.181], [4.907, 4.748, 21.863], [6.656, 7.232, 23.622], [6.658, 1.981, 23.616], [10.206, 5.942, 19.899], [6.542, 6.174, 20.072], [4.905, 7.273, 21.667], [7.281, 5.635, 15.172], [4.907, 2.022, 21.663], [10.155, 1.979, 23.622], [1.408, 9.997, 21.862], [3.158, 0.611, 22.148], [1.406, 7.275, 21.672], [9.28, 2.988, 18.185], [2.969, 4.675, 18.23], [8.41, 8.525, 23.253], [2.689, 1.752, 15.967], [3.158, 9.673, 23.675], [1.405, 2.024, 21.665], [4.907, 3.273, 23.248], [10.16, 9.672, 23.678], [10.156, 7.23, 23.631], [0.666, 0.574, 13.782], [10.158, 5.863, 22.156], [10.17, 4.831, 18.02], [1.407, 3.275, 23.251], [6.661, 0.61, 22.147], [3.158, 5.863, 22.155], [3.068, 10.021, 18.301], [3.279, 10.276, 16.237], [3.832, 3.382, 19.347], [10.269, 1.111, 20.01], [8.432, 1.786, 19.526], [8.438, 7.325, 19.56], [5.008, 1.901, 19.628], [6.658, 4.421, 23.676], [3.093, 8.588, 19.788], [8.265, 5.686, 18.208], [4.986, 0.439, 18.258], [1.523, 8.694, 17.715], [10.158, 4.42, 23.679], [1.306, 7.5, 19.482], [3.157, 4.421, 23.678], [0.184, 2.168, 12.813], [7.34, 2.145, 15.676], [10.016, 6.815, 16.07], [1.095, 7.647, 16.281], [4.608, 9.052, 15.925], [6.673, 10.122, 18.029], [1.444, 1.964, 19.601], [2.782, 6.436, 12.866], [4.274, 1.83, 12.051], [7.966, 0.273, 13.275], [3.116, 6.095, 19.891], [9.173, 0.447, 14.583], [9.373, 5.322, 12.909], [3.114, 0.862, 20.064], [4.965, 4.997, 14.924], [4.741, 2.006, 15.446], [6.603, 4.904, 18.67], [6.873, 8.494, 18.885], [9.748, 3.974, 16.018]]}, "structure_after_r2SCAN": {"cell_angstrom": [10.5, 10.5, 29.0], "elements": "O Si O O O O Si O O O Si O O Si O O Si Si Si O O Si O O O Si Si O Si O O O Si O O Si Si O O Si O Si O Si O O O O Si Si O O Si O O Si O O Si O O O O O O O Si O O O Si O O O Hf O O O O O Hf O O Hf O O Hf O O O Hf O O O Hf O O O Hf O Hf O O O O O O O O O O O Hf O O Hf Hf Hf O O Hf O O Hf Hf Hf Hf Hf Hf Hf O O O Hf Hf Hf O O O O O O Hf O O O O Ga Ga Ga Ga O Ba Ga O O O O Ba O Ga O O", "tags": "0100100010110011011101001011001101001001100010000001001000010111011011111122122211121122122121122121112221121222221121222221212221111111211112121111111111111111111", "positions_angstrom": [[7.891, 5.193, 6.46], [9.29, 2.958, 9.625], [6.822, 0.282, 8.19], [1.609, 0.13, 8.14], [1.581, 1.723, 10.527], [0.536, 1.276, 6.019], [8.693, 3.921, 7.124], [8.406, 7.182, 8.161], [3.324, 9.064, 12.38], [0.491, 7.145, 8.054], [9.016, 6.402, 11.705], [7.927, 2.124, 9.936], [2.058, 3.404, 5.51], [9.74, 7.282, 9.1], [9.858, 6.237, 10.326], [6.976, 8.579, 9.876], [4.563, 2.6, 8.399], [3.11, 7.845, 13.499], [3.138, 5.074, 11.822], [7.453, 6.255, 11.265], [5.439, 8.671, 7.893], [9.771, 9.204, 11.35], [3.94, 5.146, 5.372], [1.858, 6.798, 5.781], [3.089, 5.484, 10.25], [4.308, 0.776, 6.07], [6.387, 7.19, 10.522], [0.598, 9.722, 12.09], [6.03, 9.64, 9.044], [7.02, 7.79, 5.987], [5.346, 7.786, 11.639], [4.467, 7.709, 14.428], [7.302, 1.797, 8.456], [9.89, 8.75, 9.802], [4.41, 7.724, 5.626], [0.564, 7.515, 6.457], [6.474, 1.148, 15.064], [9.622, 7.086, 5.83], [4.414, 2.258, 5.321], [0.91, 2.836, 11.551], [8.628, 10.357, 11.459], [1.221, 1.483, 8.943], [6.127, 2.892, 8.496], [3.434, 6.524, 6.107], [4.488, 4.45, 12.379], [3.928, 3.719, 7.444], [5.436, 10.142, 5.713], [4.317, 1.161, 7.662], [8.194, 6.815, 6.581], [3.628, 3.622, 5.855], [8.135, 2.38, 7.172], [1.884, 8.279, 14.499], [0.884, 2.815, 6.439], [3.536, 6.479, 7.717], [10.09, 1.679, 8.986], [1.424, 10.497, 6.519], [8.848, 4.271, 8.685], [2.868, 0.084, 5.782], [5.616, 8.594, 6.276], [10.123, 3.536, 10.854], [0.703, 9.109, 6.2], [6.584, 10.072, 15.728], [1.943, 3.97, 12.035], [4.92, 10.04, 10.241], [10.112, 3.799, 6.351], [3.919, 2.555, 9.818], [3.854, 6.521, 9.276], [1.507, 2.741, 7.956], [5.471, 6.343, 9.494], [6.658, 0.855, 13.452], [4.188, 8.762, 11.03], [3.39, 7.986, 9.875], [2.798, 1.21, 13.769], [8.731, 0.485, 17.523], [10.695, 0.443, 21.847], [8.948, 9.827, 21.56], [1.719, 3.616, 18.686], [7.196, 9.505, 23.372], [8.946, 7.103, 21.368], [8.943, 1.854, 21.361], [9.316, 5.468, 14.878], [3.266, 3.693, 16.176], [1.916, 6.033, 17.489], [5.444, 8.358, 22.949], [9.231, 7.926, 12.236], [7.282, 0.542, 19.774], [1.944, 8.359, 22.953], [1.944, 4.581, 21.563], [5.449, 5.482, 17.738], [5.444, 9.828, 21.558], [8.944, 3.104, 22.947], [4.943, 8.229, 17.342], [8.945, 4.578, 21.561], [10.529, 8.277, 19.244], [5.296, 7.172, 19.066], [3.696, 1.812, 23.316], [3.699, 7.063, 23.325], [0.986, 1.262, 15.594], [7.195, 5.692, 21.852], [2.543, 1.152, 17.674], [9.619, 1.834, 16.078], [7.205, 3.006, 18.874], [5.442, 4.58, 21.562], [7.191, 7.064, 23.32], [7.194, 1.812, 23.315], [10.724, 5.788, 19.623], [7.055, 6.002, 19.763], [5.441, 7.105, 21.365], [7.53, 5.502, 15.331], [5.442, 1.854, 21.361], [10.691, 1.811, 23.32], [1.944, 9.829, 21.56], [3.694, 0.443, 21.846], [1.941, 7.107, 21.37], [9.824, 2.838, 17.95], [3.459, 4.545, 17.965], [8.946, 8.357, 22.951], [3.073, 1.68, 15.727], [3.693, 9.505, 23.373], [1.941, 1.856, 21.363], [5.443, 3.104, 22.947], [10.696, 9.504, 23.376], [10.692, 7.062, 23.329], [1.002, 0.407, 13.652], [10.694, 5.694, 21.855], [10.689, 4.686, 17.76], [1.943, 3.107, 22.949], [7.196, 0.441, 21.845], [3.693, 5.695, 21.854], [3.572, 9.899, 18.034], [3.706, 10.189, 15.963], [4.37, 3.2, 18.967], [10.793, 0.938, 19.72], [8.955, 1.614, 19.236], [8.952, 7.156, 19.257], [5.555, 1.754, 19.326], [7.194, 4.253, 23.374], [3.643, 8.44, 19.516], [8.786, 5.487, 17.963], [5.509, 0.285, 17.97], [1.992, 8.622, 17.527], [10.694, 4.252, 23.377], [1.837, 7.363, 19.23], [3.692, 4.253, 23.376], [0.309, 2.031, 12.81], [7.707, 2.082, 15.52], [10.347, 6.71, 16.058], [1.415, 7.589, 16.153], [5.018, 8.962, 15.638], [7.17, 9.955, 17.705], [1.953, 1.832, 19.332], [2.8, 6.421, 12.778], [4.577, 1.877, 11.956], [8.34, 0.385, 13.094], [3.628, 5.942, 19.614], [9.497, 0.331, 14.447], [9.406, 5.423, 12.902], [3.656, 0.704, 19.779], [5.229, 4.991, 14.71], [5.109, 1.946, 15.263], [7.095, 4.75, 18.312], [7.38, 8.331, 18.571], [10.148, 3.881, 15.772]]}, "run_times": ["melt and quench of 2 cells with the learned potential PET-MAD, 64 runs (163 atoms): 2,168 to 7,586 s each on 4 vCPUs (AMD EPYC, Intel Xeon).", "r²SCAN relaxation, 128 runs (163 atoms): 116 to 710 s each on 16 vCPUs (AMD EPYC, Intel Xeon).", "HSE06 single point, 4 runs (163 atoms): 454 to 679 s each on 16 vCPUs (AMD EPYC)."]}